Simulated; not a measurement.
{"material": "monolayer PtTe₂ on TiC(100)", "family": "contacts to monolayer semiconductors", "design": {"channel": "1T-PtTe2", "contact": "TiC", "face": null}, "system": "monolayer PtTe₂ on TiC(100)", "channel": "PtTe₂", "contact": "TiC", "contact_structure": "rock salt", "contact_face": "(100)", "method": "One unstrained sheet on a slab of the contact, relaxed in r²SCAN+rVV10 by our DFT code, with 0.1 eV of Gaussian smearing, from a structure that the learned potential PET-MAD had chosen and relaxed. The free sheet's HSE06 band edges, with spin–orbit shifts from r²SCAN in VASP, are placed by the electrostatic potential at the sheet's innermost atoms. The values are the cells' weighted mean.", "check_against_measurements": {"summary": "Against published spectra of 18 monolayers on clean conductors (such as those of Bruix et al.), hole barriers were 0.20 eV off (root mean square, and 0.64 at worst), and the change from one channel to another 0.13 eV off, while three monolayer transistors' electron barriers (Xing et al. and Liu et al.) were 0.16 to 0.63 eV under the calculated ones. The change from one contact to another is much less sure: in those spectra it was 0.23 eV off, no better than predicting no change (0.20), and in devices, mostly of thicker flakes that were calculated as one sheet, it was 0.34 eV off against 0.42, a gain that rests on one laboratory's series, with only 5 of 14 large calculated changes measured at half their size or more. One more measured contact gave no result, as its relaxation didn't settle. A later comparison, with one spectrum each of MoSSe, WSSe, PtTe₂, phosphorene, arsenene and PbI₂ (such as that of Sakano et al.), was worse: their hole barriers were 0.38 eV off (0.73 for phosphorene), and a change of channel 0.41 eV, against 0.73 for predicting none. Beyond those, only the dichalcogenides of Mo and W, PtSe₂, InSe and GaSe were compared. The other properties, the metallic compounds and most of the other contacts weren't.", "properties": {"electron barrier": {"bar": "missed, with an error of 0.23 eV in a change of contact in spectra, against 0.20 for predicting no change, though it met the bar in devices and, over all the spectra, for a change of channel", "least_change_taken_as_resolved": "0.45 eV"}, "hole barrier": {"bar": "missed, with an error of 0.23 eV in a change of contact in spectra, against 0.20 for predicting no change, though it met the bar in devices and, over all the spectra, for a change of channel", "least_change_taken_as_resolved": "0.45 eV"}}, "failed": {"a barrier's change between two contacts, against spectra": "an error in a change of 0.23 eV, against a bar of 0.40 and 0.20 for predicting no change, though it beat that against devices"}}, "limits": "This is an ideal, clean and static contact to an undoped sheet, unlike a metal that is evaporated straight onto one. The free sheet's edges are moved rigidly, which leaves out the contact's screening of the gap and the mixing of their states. Barriers read from transistors can be far lower. Only pure Fe, Co and Ni have spin, and no charge density wave is looked for, though a contact's free top layer can relax into one. The sheet can shift one thin slab's work function by up to about 0.3 eV.", "caution": "Some of these results are doubtful; see the notes after them.", "definitions": "The electron barrier is the sheet's conduction edge less the Fermi level, and the hole barrier the Fermi level less its valence edge. The spacing is between the two facing planes of atoms. The work of separation parts the two without letting either relax.", "free_sheet": {"structure": "1T", "lattice_A": [3.959, 3.959], "ionisation_energy_eV": 4.578, "electron_affinity_eV": 3.926}, "values": {"electron_barrier_eV": 0.653, "hole_barrier_eV": -0.002, "work_function_of_slab_underside_eV": 4.562, "vacuum_level_change_on_adding_sheet_eV": -0.071, "rigid_work_of_separation_J_per_m2": 0.552, "spacing_between_outer_planes_A": 2.86}, "cells": [{"contact_thickness": "5 planes", "contact_strains": [0.0036, -0.0343], "area_A2": 135.71, "weight": 0.5, "values": {"electron_barrier_eV": 0.656, "hole_barrier_eV": -0.005, "work_function_of_slab_underside_eV": 4.568, "vacuum_level_change_on_adding_sheet_eV": -0.072, "rigid_work_of_separation_J_per_m2": 0.55, "spacing_between_outer_planes_A": 2.866}, "largest_force_eV_per_A": 0.024, "structure_from_learned_potential": {"cell_A": [[0.0, 6.856, 0.0], [-19.793, 0.0, 0.0], [0.0, 0.0, 28.687]], "symbols": ["Te", "Pt", "Te", "Te", "Pt", "Te", "Te", "Pt", "Te", "Te", "Pt", "Te", "Te", "Pt", "Te", "Te", "Pt", "Te", "Te", "Pt", "Te", "Te", "Pt", "Te", "Te", "Pt", "Te", "Te", "Pt", "Te", "Ti", "Ti", "Ti", "Ti", "Ti", "Ti", "Ti", "Ti", "Ti", "Ti", "Ti", "Ti", "Ti", "Ti", "Ti", "C", "C", "C", "C", "C", "C", "C", "C", "C", "C", "C", "C", "C", "C", "C", "Ti", "Ti", "Ti", "Ti", "Ti", "Ti", "Ti", "Ti", "Ti", "Ti", "Ti", "Ti", "Ti", "Ti", "Ti", "C", "C", "C", "C", "C", "C", "C", "C", "C", "C", "C", "C", "C", "C", "C", "Ti", "Ti", "Ti", "Ti", "Ti", "Ti", "Ti", "Ti", "Ti", "Ti", "Ti", "Ti", "Ti", "Ti", "Ti", "C", "C", "C", "C", "C", "C", "C", "C", "C", "C", "C", "C", "C", "C", "C", "Ti", "Ti", "Ti", "Ti", "Ti", "Ti", "Ti", "Ti", "Ti", "Ti", "Ti", "Ti", "Ti", "Ti", "Ti", "C", "C", "C", "C", "C", "C", "C", "C", "C", "C", "C", "C", "C", "C", "C", "Ti", "Ti", "Ti", "Ti", "Ti", "Ti", "Ti", "Ti", "Ti", "Ti", "Ti", "Ti", "Ti", "Ti", "Ti", "C", "C", "C", "C", "C", "C", "C", "C", "C", "C", "C", "C", "C", "C", "C"], "positions_A": [[-22.971, 4.26, 21.349], [-23.107, 6.594, 20.026], [-21.317, 5.512, 18.36], [-25.056, 7.746, 21.563], [-25.099, 10.044, 20.117], [-23.283, 8.796, 18.561], [-19.182, 4.386, 21.055], [-19.109, 6.666, 19.571], [-16.875, 5.57, 18.465], [-20.982, 7.795, 21.112], [-21.136, 10.042, 19.649], [-18.997, 9.027, 18.151], [-15.136, 4.486, 21.428], [-15.085, 6.77, 20.055], [-13.024, 5.725, 18.71], [-17.289, 7.837, 21.203], [-17.045, 10.174, 19.879], [-14.987, 9.071, 18.61], [-11.204, 4.457, 21.687], [-11.153, 6.762, 20.259], [-9.273, 5.525, 18.776], [-13.168, 7.962, 21.577], [-13.112, 10.211, 20.097], [-11.081, 8.979, 18.766], [-7.176, 4.422, 21.605], [-7.269, 6.654, 20.129], [-5.35, 5.427, 18.686], [-9.137, 7.856, 21.677], [-9.205, 10.137, 20.259], [-7.353, 8.995, 18.733], [-2.64, 5.495, 15.684], [-1.352, 2.753, 15.685], [-0.009, -0.029, 15.691], [-5.28, 4.134, 15.686], [-3.961, 1.383, 15.705], [-9.239, 5.486, 15.734], [-7.91, 2.738, 15.716], [-6.597, 0.006, 15.662], [-11.876, 4.108, 15.66], [-10.561, 1.378, 15.714], [-15.835, 5.473, 15.692], [-14.517, 2.732, 15.709], [-13.193, -0.018, 15.697], [-18.46, 4.144, 15.646], [-17.119, 1.355, 15.649], [-19.132, 2.054, 15.902], [-17.835, 6.177, 15.724], [-16.505, 3.416, 15.729], [-1.972, 0.706, 15.729], [-0.634, 4.788, 15.738], [-5.92, 2.07, 15.744], [-4.597, 6.206, 15.737], [-3.293, 3.467, 15.748], [-8.58, 0.689, 15.761], [-7.257, 4.805, 15.756], [-12.552, 2.048, 15.748], [-11.214, 6.172, 15.752], [-9.893, 3.435, 15.758], [-15.184, 0.657, 15.754], [-13.873, 4.772, 15.744], [-1.979, 0.686, 13.559], [-0.66, 4.8, 13.559], [-19.133, 2.057, 13.559], [-4.618, 6.171, 13.559], [-3.299, 3.428, 13.559], [-8.577, 0.686, 13.559], [-7.257, 4.8, 13.559], [-5.938, 2.057, 13.559], [-11.216, 6.171, 13.559], [-9.896, 3.428, 13.559], [-15.175, 0.686, 13.559], [-13.855, 4.8, 13.559], [-12.536, 2.057, 13.559], [-17.814, 6.171, 13.559], [-16.494, 3.428, 13.559], [-18.473, 4.114, 13.581], [-17.154, 1.371, 13.581], [-15.834, 5.485, 13.581], [-1.32, 2.743, 13.581], [0.0, 0.0, 13.581], [-5.278, 4.114, 13.581], [-3.959, 1.371, 13.581], [-2.639, 5.485, 13.581], [-7.917, 2.743, 13.581], [-6.598, 0.0, 13.581], [-11.876, 4.114, 13.581], [-10.556, 1.371, 13.581], [-9.237, 5.485, 13.581], [-14.515, 2.743, 13.581], [-13.195, 0.0, 13.581], [-1.32, 2.743, 11.386], [0.0, 0.0, 11.386], [-18.473, 4.114, 11.386], [-3.959, 1.371, 11.386], [-2.639, 5.485, 11.386], [-7.917, 2.743, 11.386], [-6.598, 0.0, 11.386], [-5.278, 4.114, 11.386], [-10.556, 1.371, 11.386], [-9.237, 5.485, 11.386], [-14.515, 2.743, 11.386], [-13.195, 0.0, 11.386], [-11.876, 4.114, 11.386], [-17.154, 1.371, 11.386], [-15.834, 5.485, 11.386], [-17.814, 6.171, 11.387], [-16.494, 3.428, 11.387], [-15.175, 0.686, 11.387], [-0.66, 4.8, 11.387], [-19.133, 2.057, 11.387], [-4.618, 6.171, 11.387], [-3.299, 3.428, 11.387], [-1.979, 0.686, 11.387], [-7.257, 4.8, 11.387], [-5.938, 2.057, 11.387], [-11.216, 6.171, 11.387], [-9.896, 3.428, 11.387], [-8.577, 0.686, 11.387], [-13.855, 4.8, 11.387], [-12.536, 2.057, 11.387], [-0.66, 4.8, 9.218], [-19.133, 2.057, 9.218], [-17.814, 6.171, 9.218], [-3.299, 3.428, 9.218], [-1.979, 0.686, 9.218], [-7.257, 4.8, 9.218], [-5.938, 2.057, 9.218], [-4.618, 6.171, 9.218], [-9.896, 3.428, 9.218], [-8.577, 0.686, 9.218], [-13.855, 4.8, 9.218], [-12.536, 2.057, 9.218], [-11.216, 6.171, 9.218], [-16.494, 3.428, 9.218], [-15.175, 0.686, 9.218], [-17.154, 1.371, 9.204], [-15.834, 5.485, 9.204], [-14.515, 2.743, 9.204], [-19.793, 0.0, 9.204], [-18.473, 4.114, 9.204], [-3.959, 1.371, 9.204], [-2.639, 5.485, 9.204], [-1.32, 2.743, 9.204], [-6.598, 0.0, 9.204], [-5.278, 4.114, 9.204], [-10.556, 1.371, 9.204], [-9.237, 5.485, 9.204], [-7.917, 2.743, 9.204], [-13.195, 0.0, 9.204], [-11.876, 4.114, 9.204], [0.0, 0.0, 7.107], [-18.473, 4.114, 7.107], [-17.154, 1.371, 7.107], [-2.639, 5.485, 7.107], [-1.32, 2.743, 7.107], [-6.598, 0.0, 7.107], [-5.278, 4.114, 7.107], [-3.959, 1.371, 7.107], [-9.237, 5.485, 7.107], [-7.917, 2.743, 7.107], [-13.195, 0.0, 7.107], [-11.876, 4.114, 7.107], [-10.556, 1.371, 7.107], [-15.834, 5.485, 7.107], [-14.515, 2.743, 7.107], [-16.494, 3.428, 7.0], [-15.175, 0.686, 7.0], [-13.855, 4.8, 7.0], [-19.133, 2.057, 7.0], [-17.814, 6.171, 7.0], [-3.299, 3.428, 7.0], [-1.979, 0.686, 7.0], [-0.66, 4.8, 7.0], [-5.938, 2.057, 7.0], [-4.618, 6.171, 7.0], [-9.896, 3.428, 7.0], [-8.577, 0.686, 7.0], [-7.257, 4.8, 7.0], [-12.536, 2.057, 7.0], [-11.216, 6.171, 7.0]]}, "structure_after_dft": {"cell_A": [[0.0, 6.856, 0.0], [-19.793, 0.0, 0.0], [0.0, 0.0, 28.687]], "symbols": ["Te", "Pt", "Te", "Te", "Pt", "Te", "Te", "Pt", "Te", "Te", "Pt", "Te", "Te", "Pt", "Te", "Te", "Pt", "Te", "Te", "Pt", "Te", "Te", "Pt", "Te", "Te", "Pt", "Te", "Te", "Pt", "Te", "Ti", "Ti", "Ti", "Ti", "Ti", "Ti", "Ti", "Ti", "Ti", "Ti", "Ti", "Ti", "Ti", "Ti", "Ti", "C", "C", "C", "C", "C", "C", "C", "C", "C", "C", "C", "C", "C", "C", "C", "Ti", "Ti", "Ti", "Ti", "Ti", "Ti", "Ti", "Ti", "Ti", "Ti", "Ti", "Ti", "Ti", "Ti", "Ti", "C", "C", "C", "C", "C", "C", "C", "C", "C", "C", "C", "C", "C", "C", "C", "Ti", "Ti", "Ti", "Ti", "Ti", "Ti", "Ti", "Ti", "Ti", "Ti", "Ti", "Ti", "Ti", "Ti", "Ti", "C", "C", "C", "C", "C", "C", "C", "C", "C", "C", "C", "C", "C", "C", "C", "Ti", "Ti", "Ti", "Ti", "Ti", "Ti", "Ti", "Ti", "Ti", "Ti", "Ti", "Ti", "Ti", "Ti", "Ti", "C", "C", "C", "C", "C", "C", "C", "C", "C", "C", "C", "C", "C", "C", "C", "Ti", "Ti", "Ti", "Ti", "Ti", "Ti", "Ti", "Ti", "Ti", "Ti", "Ti", "Ti", "Ti", "Ti", "Ti", "C", "C", "C", "C", "C", "C", "C", "C", "C", "C", "C", "C", "C", "C", "C"], "positions_A": [[-22.981, 4.366, 21.331], [-23.071, 6.703, 19.999], [-21.215, 5.586, 18.42], [-25.036, 7.857, 21.463], [-25.051, 10.143, 20.02], [-23.179, 8.917, 18.543], [-19.148, 4.448, 21.168], [-19.072, 6.723, 19.714], [-16.94, 5.574, 18.53], [-20.982, 7.868, 21.184], [-21.082, 10.13, 19.74], [-18.939, 9.086, 18.338], [-15.058, 4.535, 21.431], [-15.082, 6.811, 20.028], [-13.058, 5.756, 18.66], [-17.212, 7.869, 21.284], [-17.034, 10.207, 19.994], [-15.041, 9.103, 18.624], [-11.183, 4.508, 21.575], [-11.141, 6.804, 20.162], [-9.238, 5.605, 18.727], [-13.141, 8.01, 21.476], [-13.091, 10.249, 20.014], [-11.069, 9.036, 18.711], [-7.153, 4.507, 21.492], [-7.236, 6.754, 20.037], [-5.284, 5.565, 18.634], [-9.13, 7.923, 21.566], [-9.181, 10.211, 20.165], [-7.303, 9.083, 18.677], [-2.628, 5.491, 15.675], [-1.326, 2.743, 15.654], [-0.002, -0.006, 15.655], [-5.276, 4.139, 15.671], [-3.953, 1.389, 15.691], [-9.237, 5.489, 15.714], [-7.904, 2.736, 15.704], [-6.594, 0.004, 15.657], [-11.88, 4.108, 15.654], [-10.562, 1.387, 15.7], [-15.847, 5.477, 15.685], [-14.521, 2.728, 15.695], [-13.193, -0.022, 15.692], [-18.472, 4.114, 15.653], [-17.151, 1.363, 15.651], [-19.148, 2.043, 15.77], [-17.832, 6.178, 15.738], [-16.504, 3.42, 15.755], [-1.974, 0.694, 15.757], [-0.641, 4.783, 15.748], [-5.922, 2.066, 15.77], [-4.6, 6.194, 15.758], [-3.293, 3.458, 15.765], [-8.568, 0.688, 15.777], [-7.25, 4.808, 15.777], [-12.548, 2.054, 15.763], [-11.219, 6.172, 15.775], [-9.894, 3.433, 15.779], [-15.184, 0.659, 15.769], [-13.868, 4.772, 15.759], [-1.979, 0.686, 13.537], [-0.66, 4.8, 13.537], [-19.133, 2.057, 13.537], [-4.618, 6.171, 13.537], [-3.299, 3.428, 13.537], [-8.577, 0.686, 13.537], [-7.257, 4.8, 13.537], [-5.938, 2.057, 13.537], [-11.216, 6.171, 13.537], [-9.896, 3.428, 13.537], [-15.175, 0.686, 13.537], [-13.855, 4.8, 13.537], [-12.536, 2.057, 13.537], [-17.814, 6.171, 13.537], [-16.494, 3.428, 13.537], [-18.473, 4.114, 13.576], [-17.154, 1.371, 13.576], [-15.834, 5.485, 13.576], [-1.32, 2.743, 13.576], [0.0, 0.0, 13.576], [-5.278, 4.114, 13.576], [-3.959, 1.371, 13.576], [-2.639, 5.485, 13.576], [-7.917, 2.743, 13.576], [-6.598, 0.0, 13.576], [-11.876, 4.114, 13.576], [-10.556, 1.371, 13.576], [-9.237, 5.485, 13.576], [-14.515, 2.743, 13.576], [-13.195, 0.0, 13.576], [-1.32, 2.743, 11.382], [0.0, 0.0, 11.382], [-18.473, 4.114, 11.382], [-3.959, 1.371, 11.382], [-2.639, 5.485, 11.382], [-7.917, 2.743, 11.382], [-6.598, 0.0, 11.382], [-5.278, 4.114, 11.382], [-10.556, 1.371, 11.382], [-9.237, 5.485, 11.382], [-14.515, 2.743, 11.382], [-13.195, 0.0, 11.382], [-11.876, 4.114, 11.382], [-17.154, 1.371, 11.382], [-15.834, 5.485, 11.382], [-17.814, 6.171, 11.384], [-16.494, 3.428, 11.384], [-15.175, 0.686, 11.384], [-0.66, 4.8, 11.384], [-19.133, 2.057, 11.384], [-4.618, 6.171, 11.384], [-3.299, 3.428, 11.384], [-1.979, 0.686, 11.384], [-7.257, 4.8, 11.384], [-5.938, 2.057, 11.384], [-11.216, 6.171, 11.384], [-9.896, 3.428, 11.384], [-8.577, 0.686, 11.384], [-13.855, 4.8, 11.384], [-12.536, 2.057, 11.384], [-0.66, 4.8, 9.227], [-19.133, 2.057, 9.227], [-17.814, 6.171, 9.227], [-3.299, 3.428, 9.227], [-1.979, 0.686, 9.227], [-7.257, 4.8, 9.227], [-5.938, 2.057, 9.227], [-4.618, 6.171, 9.227], [-9.896, 3.428, 9.227], [-8.577, 0.686, 9.227], [-13.855, 4.8, 9.227], [-12.536, 2.057, 9.227], [-11.216, 6.171, 9.227], [-16.494, 3.428, 9.227], [-15.175, 0.686, 9.227], [-17.154, 1.371, 9.198], [-15.834, 5.485, 9.198], [-14.515, 2.743, 9.198], [-19.793, 0.0, 9.198], [-18.473, 4.114, 9.198], [-3.959, 1.371, 9.198], [-2.639, 5.485, 9.198], [-1.32, 2.743, 9.198], [-6.598, 0.0, 9.198], [-5.278, 4.114, 9.198], [-10.556, 1.371, 9.198], [-9.237, 5.485, 9.198], [-7.917, 2.743, 9.198], [-13.195, 0.0, 9.198], [-11.876, 4.114, 9.198], [0.0, 0.0, 7.104], [-18.473, 4.114, 7.104], [-17.154, 1.371, 7.104], [-2.639, 5.485, 7.104], [-1.32, 2.743, 7.104], [-6.598, 0.0, 7.104], [-5.278, 4.114, 7.104], [-3.959, 1.371, 7.104], [-9.237, 5.485, 7.104], [-7.917, 2.743, 7.104], [-13.195, 0.0, 7.104], [-11.876, 4.114, 7.104], [-10.556, 1.371, 7.104], [-15.834, 5.485, 7.104], [-14.515, 2.743, 7.104], [-16.494, 3.428, 6.993], [-15.175, 0.686, 6.993], [-13.855, 4.8, 6.993], [-19.133, 2.057, 6.993], [-17.814, 6.171, 6.993], [-3.299, 3.428, 6.993], [-1.979, 0.686, 6.993], [-0.66, 4.8, 6.993], [-5.938, 2.057, 6.993], [-4.618, 6.171, 6.993], [-9.896, 3.428, 6.993], [-8.577, 0.686, 6.993], [-7.257, 4.8, 6.993], [-12.536, 2.057, 6.993], [-11.216, 6.171, 6.993]]}}, {"contact_thickness": "6 planes", "contact_strains": [0.0036, -0.0343], "area_A2": 135.71, "weight": 0.5, "values": {"electron_barrier_eV": 0.651, "hole_barrier_eV": 0.0, "work_function_of_slab_underside_eV": 4.556, "vacuum_level_change_on_adding_sheet_eV": -0.071, "rigid_work_of_separation_J_per_m2": 0.554, "spacing_between_outer_planes_A": 2.854}, "largest_force_eV_per_A": 0.03, "structure_from_learned_potential": {"cell_A": [[0.0, 6.856, 0.0], [-19.793, 0.0, 0.0], [0.0, 0.0, 30.877]], "symbols": ["Te", "Pt", "Te", "Te", "Pt", "Te", "Te", "Pt", "Te", "Te", "Pt", "Te", "Te", "Pt", "Te", "Te", "Pt", "Te", "Te", "Pt", "Te", "Te", "Pt", "Te", "Te", "Pt", "Te", "Te", "Pt", "Te", "Ti", "Ti", "Ti", "Ti", "Ti", "Ti", "Ti", "Ti", "Ti", "Ti", "Ti", "Ti", "Ti", "Ti", "Ti", "C", "C", "C", "C", "C", "C", "C", "C", "C", "C", "C", "C", "C", "C", "C", "Ti", "Ti", "Ti", "Ti", "Ti", "Ti", "Ti", "Ti", "Ti", "Ti", "Ti", "Ti", "Ti", "Ti", "Ti", "C", "C", "C", "C", "C", "C", "C", "C", "C", "C", "C", "C", "C", "C", "C", "Ti", "Ti", "Ti", "Ti", "Ti", "Ti", "Ti", "Ti", "Ti", "Ti", "Ti", "Ti", "Ti", "Ti", "Ti", "C", "C", "C", "C", "C", "C", "C", "C", "C", "C", "C", "C", "C", "C", "C", "Ti", "Ti", "Ti", "Ti", "Ti", "Ti", "Ti", "Ti", "Ti", "Ti", "Ti", "Ti", "Ti", "Ti", "Ti", "C", "C", "C", "C", "C", "C", "C", "C", "C", "C", "C", "C", "C", "C", "C", "Ti", "Ti", "Ti", "Ti", "Ti", "Ti", "Ti", "Ti", "Ti", "Ti", "Ti", "Ti", "Ti", "Ti", "Ti", "C", "C", "C", "C", "C", "C", "C", "C", "C", "C", "C", "C", "C", "C", "C", "Ti", "Ti", "Ti", "Ti", "Ti", "Ti", "Ti", "Ti", "Ti", "Ti", "Ti", "Ti", "Ti", "Ti", "Ti", "C", "C", "C", "C", "C", "C", "C", "C", "C", "C", "C", "C", "C", "C", "C"], "positions_A": [[-15.965, 5.089, 23.396], [-15.719, 7.427, 22.075], [-13.663, 6.325, 20.804], [-17.86, 8.494, 23.245], [-17.783, 10.774, 21.762], [-15.549, 9.678, 20.66], [-11.841, 5.213, 23.771], [-11.786, 7.463, 22.29], [-9.759, 6.229, 20.955], [-13.808, 8.595, 23.625], [-13.76, 10.879, 22.25], [-11.702, 9.832, 20.903], [-7.808, 5.103, 23.862], [-7.88, 7.386, 22.446], [-6.029, 6.246, 20.918], [-9.876, 8.564, 23.877], [-9.828, 10.868, 22.449], [-7.951, 9.63, 20.963], [-3.939, 4.995, 23.746], [-3.98, 7.293, 22.302], [-2.165, 6.046, 20.746], [-5.85, 8.528, 23.788], [-5.944, 10.759, 22.31], [-4.024, 9.531, 20.868], [0.134, 5.046, 23.299], [-0.017, 7.291, 21.834], [2.124, 6.277, 20.34], [-1.851, 8.367, 23.532], [-1.988, 10.699, 22.21], [-0.195, 9.618, 20.544], [-2.641, 5.497, 17.895], [-1.321, 2.752, 17.873], [-0.033, 0.01, 17.875], [-5.278, 4.12, 17.852], [-3.96, 1.392, 17.877], [-9.242, 5.492, 17.904], [-7.919, 2.743, 17.924], [-6.59, -0.004, 17.906], [-11.874, 4.096, 17.886], [-10.556, 1.366, 17.85], [-15.798, 5.468, 17.84], [-14.516, 2.73, 17.883], [-13.198, -0.011, 17.9], [-18.482, 4.085, 17.881], [-17.14, 1.402, 17.837], [-19.107, 2.045, 17.931], [-17.813, 6.167, 18.09], [-16.515, 3.434, 17.914], [-1.973, 0.725, 17.939], [-0.652, 4.82, 17.921], [-5.937, 2.062, 17.948], [-4.6, 6.184, 17.936], [-3.277, 3.464, 17.928], [-8.573, 0.692, 17.95], [-7.26, 4.803, 17.952], [-12.554, 2.03, 17.934], [-11.232, 6.162, 17.939], [-9.895, 3.43, 17.943], [-15.185, 0.673, 17.92], [-13.864, 4.77, 17.945], [-1.979, 0.686, 15.747], [-0.66, 4.8, 15.747], [-19.133, 2.057, 15.747], [-4.618, 6.171, 15.747], [-3.299, 3.428, 15.747], [-8.577, 0.686, 15.747], [-7.257, 4.8, 15.747], [-5.938, 2.057, 15.747], [-11.216, 6.171, 15.747], [-9.896, 3.428, 15.747], [-15.175, 0.686, 15.747], [-13.855, 4.8, 15.747], [-12.536, 2.057, 15.747], [-17.814, 6.171, 15.747], [-16.494, 3.428, 15.747], [-18.473, 4.114, 15.773], [-17.154, 1.371, 15.773], [-15.834, 5.485, 15.773], [-1.32, 2.743, 15.773], [0.0, 0.0, 15.773], [-5.278, 4.114, 15.773], [-3.959, 1.371, 15.773], [-2.639, 5.485, 15.773], [-7.917, 2.743, 15.773], [-6.598, 0.0, 15.773], [-11.876, 4.114, 15.773], [-10.556, 1.371, 15.773], [-9.237, 5.485, 15.773], [-14.515, 2.743, 15.773], [-13.195, 0.0, 15.773], [-1.32, 2.743, 13.574], [0.0, 0.0, 13.574], [-18.473, 4.114, 13.574], [-3.959, 1.371, 13.574], [-2.639, 5.485, 13.574], [-7.917, 2.743, 13.574], [-6.598, 0.0, 13.574], [-5.278, 4.114, 13.574], [-10.556, 1.371, 13.574], [-9.237, 5.485, 13.574], [-14.515, 2.743, 13.574], [-13.195, 0.0, 13.574], [-11.876, 4.114, 13.574], [-17.154, 1.371, 13.574], [-15.834, 5.485, 13.574], [-17.814, 6.171, 13.582], [-16.494, 3.428, 13.582], [-15.175, 0.686, 13.582], [-0.66, 4.8, 13.582], [-19.133, 2.057, 13.582], [-4.618, 6.171, 13.582], [-3.299, 3.428, 13.582], [-1.979, 0.686, 13.582], [-7.257, 4.8, 13.582], [-5.938, 2.057, 13.582], [-11.216, 6.171, 13.582], [-9.896, 3.428, 13.582], [-8.577, 0.686, 13.582], [-13.855, 4.8, 13.582], [-12.536, 2.057, 13.582], [-0.66, 4.8, 11.391], [-19.133, 2.057, 11.391], [-17.814, 6.171, 11.391], [-3.299, 3.428, 11.391], [-1.979, 0.686, 11.391], [-7.257, 4.8, 11.391], [-5.938, 2.057, 11.391], [-4.618, 6.171, 11.391], [-9.896, 3.428, 11.391], [-8.577, 0.686, 11.391], [-13.855, 4.8, 11.391], [-12.536, 2.057, 11.391], [-11.216, 6.171, 11.391], [-16.494, 3.428, 11.391], [-15.175, 0.686, 11.391], [-17.154, 1.371, 11.385], [-15.834, 5.485, 11.385], [-14.515, 2.743, 11.385], [-19.793, 0.0, 11.385], [-18.473, 4.114, 11.385], [-3.959, 1.371, 11.385], [-2.639, 5.485, 11.385], [-1.32, 2.743, 11.385], [-6.598, 0.0, 11.385], [-5.278, 4.114, 11.385], [-10.556, 1.371, 11.385], [-9.237, 5.485, 11.385], [-7.917, 2.743, 11.385], [-13.195, 0.0, 11.385], [-11.876, 4.114, 11.385], [0.0, 0.0, 9.221], [-18.473, 4.114, 9.221], [-17.154, 1.371, 9.221], [-2.639, 5.485, 9.221], [-1.32, 2.743, 9.221], [-6.598, 0.0, 9.221], [-5.278, 4.114, 9.221], [-3.959, 1.371, 9.221], [-9.237, 5.485, 9.221], [-7.917, 2.743, 9.221], [-13.195, 0.0, 9.221], [-11.876, 4.114, 9.221], [-10.556, 1.371, 9.221], [-15.834, 5.485, 9.221], [-14.515, 2.743, 9.221], [-16.494, 3.428, 9.203], [-15.175, 0.686, 9.203], [-13.855, 4.8, 9.203], [-19.133, 2.057, 9.203], [-17.814, 6.171, 9.203], [-3.299, 3.428, 9.203], [-1.979, 0.686, 9.203], [-0.66, 4.8, 9.203], [-5.938, 2.057, 9.203], [-4.618, 6.171, 9.203], [-9.896, 3.428, 9.203], [-8.577, 0.686, 9.203], [-7.257, 4.8, 9.203], [-12.536, 2.057, 9.203], [-11.216, 6.171, 9.203], [-19.133, 2.057, 7.107], [-17.814, 6.171, 7.107], [-16.494, 3.428, 7.107], [-1.979, 0.686, 7.107], [-0.66, 4.8, 7.107], [-5.938, 2.057, 7.107], [-4.618, 6.171, 7.107], [-3.299, 3.428, 7.107], [-8.577, 0.686, 7.107], [-7.257, 4.8, 7.107], [-12.536, 2.057, 7.107], [-11.216, 6.171, 7.107], [-9.896, 3.428, 7.107], [-15.175, 0.686, 7.107], [-13.855, 4.8, 7.107], [-15.834, 5.485, 7.0], [-14.515, 2.743, 7.0], [-13.195, 0.0, 7.0], [-18.473, 4.114, 7.0], [-17.154, 1.371, 7.0], [-2.639, 5.485, 7.0], [-1.32, 2.743, 7.0], [0.0, 0.0, 7.0], [-5.278, 4.114, 7.0], [-3.959, 1.371, 7.0], [-9.237, 5.485, 7.0], [-7.917, 2.743, 7.0], [-6.598, 0.0, 7.0], [-11.876, 4.114, 7.0], [-10.556, 1.371, 7.0]]}, "structure_after_dft": {"cell_A": [[0.0, 6.856, 0.0], [-19.793, 0.0, 0.0], [0.0, 0.0, 30.877]], "symbols": ["Te", "Pt", "Te", "Te", "Pt", "Te", "Te", "Pt", "Te", "Te", "Pt", "Te", "Te", "Pt", "Te", "Te", "Pt", "Te", "Te", "Pt", "Te", "Te", "Pt", "Te", "Te", "Pt", "Te", "Te", "Pt", "Te", "Ti", "Ti", "Ti", "Ti", "Ti", "Ti", "Ti", "Ti", "Ti", "Ti", "Ti", "Ti", "Ti", "Ti", "Ti", "C", "C", "C", "C", "C", "C", "C", "C", "C", "C", "C", "C", "C", "C", "C", "Ti", "Ti", "Ti", "Ti", "Ti", "Ti", "Ti", "Ti", "Ti", "Ti", "Ti", "Ti", "Ti", "Ti", "Ti", "C", "C", "C", "C", "C", "C", "C", "C", "C", "C", "C", "C", "C", "C", "C", "Ti", "Ti", "Ti", "Ti", "Ti", "Ti", "Ti", "Ti", "Ti", "Ti", "Ti", "Ti", "Ti", "Ti", "Ti", "C", "C", "C", "C", "C", "C", "C", "C", "C", "C", "C", "C", "C", "C", "C", "Ti", "Ti", "Ti", "Ti", "Ti", "Ti", "Ti", "Ti", "Ti", "Ti", "Ti", "Ti", "Ti", "Ti", "Ti", "C", "C", "C", "C", "C", "C", "C", "C", "C", "C", "C", "C", "C", "C", "C", "Ti", "Ti", "Ti", "Ti", "Ti", "Ti", "Ti", "Ti", "Ti", "Ti", "Ti", "Ti", "Ti", "Ti", "Ti", "C", "C", "C", "C", "C", "C", "C", "C", "C", "C", "C", "C", "C", "C", "C", "Ti", "Ti", "Ti", "Ti", "Ti", "Ti", "Ti", "Ti", "Ti", "Ti", "Ti", "Ti", "Ti", "Ti", "Ti", "C", "C", "C", "C", "C", "C", "C", "C", "C", "C", "C", "C", "C", "C", "C"], "positions_A": [[-15.926, 5.106, 23.431], [-15.734, 7.443, 22.143], [-13.735, 6.339, 20.792], [-17.847, 8.532, 23.324], [-17.783, 10.808, 21.864], [-15.642, 9.67, 20.688], [-11.846, 5.248, 23.649], [-11.791, 7.488, 22.188], [-9.765, 6.276, 20.891], [-13.767, 8.628, 23.591], [-13.784, 10.905, 22.194], [-11.752, 9.851, 20.834], [-7.833, 5.164, 23.75], [-7.882, 7.451, 22.349], [-6.001, 6.322, 20.866], [-9.887, 8.605, 23.756], [-9.841, 10.901, 22.343], [-7.936, 9.702, 20.911], [-3.947, 5.094, 23.657], [-3.961, 7.381, 22.214], [-2.099, 6.152, 20.732], [-5.857, 8.604, 23.683], [-5.937, 10.85, 22.226], [-3.989, 9.656, 20.822], [0.117, 5.105, 23.35], [-0.003, 7.366, 21.908], [2.131, 6.313, 20.459], [-1.887, 8.46, 23.519], [-1.986, 10.795, 22.187], [-0.141, 9.677, 20.598], [-2.634, 5.503, 17.875], [-1.31, 2.748, 17.858], [-0.012, 0.002, 17.84], [-5.275, 4.118, 17.84], [-3.957, 1.396, 17.857], [-9.242, 5.5, 17.885], [-7.917, 2.746, 17.899], [-6.584, -0.007, 17.888], [-11.872, 4.092, 17.875], [-10.56, 1.366, 17.837], [-15.825, 5.477, 17.834], [-14.526, 2.733, 17.865], [-13.202, -0.015, 17.876], [-18.477, 4.105, 17.839], [-17.15, 1.378, 17.834], [-19.114, 2.046, 17.934], [-17.825, 6.159, 17.982], [-16.511, 3.431, 17.924], [-1.972, 0.714, 17.949], [-0.654, 4.809, 17.943], [-5.931, 2.066, 17.963], [-4.604, 6.18, 17.956], [-3.281, 3.451, 17.945], [-8.576, 0.688, 17.965], [-7.25, 4.801, 17.964], [-12.55, 2.029, 17.946], [-11.229, 6.166, 17.949], [-9.901, 3.428, 17.96], [-15.184, 0.678, 17.935], [-13.866, 4.774, 17.955], [-1.979, 0.686, 15.717], [-0.66, 4.8, 15.717], [-19.133, 2.057, 15.717], [-4.618, 6.171, 15.717], [-3.299, 3.428, 15.717], [-8.577, 0.686, 15.717], [-7.257, 4.8, 15.717], [-5.938, 2.057, 15.717], [-11.216, 6.171, 15.717], [-9.896, 3.428, 15.717], [-15.175, 0.686, 15.717], [-13.855, 4.8, 15.717], [-12.536, 2.057, 15.717], [-17.814, 6.171, 15.717], [-16.494, 3.428, 15.717], [-18.473, 4.114, 15.76], [-17.154, 1.371, 15.76], [-15.834, 5.485, 15.76], [-1.32, 2.743, 15.76], [0.0, 0.0, 15.76], [-5.278, 4.114, 15.76], [-3.959, 1.371, 15.76], [-2.639, 5.485, 15.76], [-7.917, 2.743, 15.76], [-6.598, 0.0, 15.76], [-11.876, 4.114, 15.76], [-10.556, 1.371, 15.76], [-9.237, 5.485, 15.76], [-14.515, 2.743, 15.76], [-13.195, 0.0, 15.76], [-1.32, 2.743, 13.559], [0.0, 0.0, 13.559], [-18.473, 4.114, 13.559], [-3.959, 1.371, 13.559], [-2.639, 5.485, 13.559], [-7.917, 2.743, 13.559], [-6.598, 0.0, 13.559], [-5.278, 4.114, 13.559], [-10.556, 1.371, 13.559], [-9.237, 5.485, 13.559], [-14.515, 2.743, 13.559], [-13.195, 0.0, 13.559], [-11.876, 4.114, 13.559], [-17.154, 1.371, 13.559], [-15.834, 5.485, 13.559], [-17.814, 6.171, 13.577], [-16.494, 3.428, 13.577], [-15.175, 0.686, 13.577], [-0.66, 4.8, 13.577], [-19.133, 2.057, 13.577], [-4.618, 6.171, 13.577], [-3.299, 3.428, 13.577], [-1.979, 0.686, 13.577], [-7.257, 4.8, 13.577], [-5.938, 2.057, 13.577], [-11.216, 6.171, 13.577], [-9.896, 3.428, 13.577], [-8.577, 0.686, 13.577], [-13.855, 4.8, 13.577], [-12.536, 2.057, 13.577], [-0.66, 4.8, 11.396], [-19.133, 2.057, 11.396], [-17.814, 6.171, 11.396], [-3.299, 3.428, 11.396], [-1.979, 0.686, 11.396], [-7.257, 4.8, 11.396], [-5.938, 2.057, 11.396], [-4.618, 6.171, 11.396], [-9.896, 3.428, 11.396], [-8.577, 0.686, 11.396], [-13.855, 4.8, 11.396], [-12.536, 2.057, 11.396], [-11.216, 6.171, 11.396], [-16.494, 3.428, 11.396], [-15.175, 0.686, 11.396], [-17.154, 1.371, 11.385], [-15.834, 5.485, 11.385], [-14.515, 2.743, 11.385], [-19.793, 0.0, 11.385], [-18.473, 4.114, 11.385], [-3.959, 1.371, 11.385], [-2.639, 5.485, 11.385], [-1.32, 2.743, 11.385], [-6.598, 0.0, 11.385], [-5.278, 4.114, 11.385], [-10.556, 1.371, 11.385], [-9.237, 5.485, 11.385], [-7.917, 2.743, 11.385], [-13.195, 0.0, 11.385], [-11.876, 4.114, 11.385], [0.0, 0.0, 9.24], [-18.473, 4.114, 9.24], [-17.154, 1.371, 9.24], [-2.639, 5.485, 9.24], [-1.32, 2.743, 9.24], [-6.598, 0.0, 9.24], [-5.278, 4.114, 9.24], [-3.959, 1.371, 9.24], [-9.237, 5.485, 9.24], [-7.917, 2.743, 9.24], [-13.195, 0.0, 9.24], [-11.876, 4.114, 9.24], [-10.556, 1.371, 9.24], [-15.834, 5.485, 9.24], [-14.515, 2.743, 9.24], [-16.494, 3.428, 9.204], [-15.175, 0.686, 9.204], [-13.855, 4.8, 9.204], [-19.133, 2.057, 9.204], [-17.814, 6.171, 9.204], [-3.299, 3.428, 9.204], [-1.979, 0.686, 9.204], [-0.66, 4.8, 9.204], [-5.938, 2.057, 9.204], [-4.618, 6.171, 9.204], [-9.896, 3.428, 9.204], [-8.577, 0.686, 9.204], [-7.257, 4.8, 9.204], [-12.536, 2.057, 9.204], [-11.216, 6.171, 9.204], [-19.133, 2.057, 7.112], [-17.814, 6.171, 7.112], [-16.494, 3.428, 7.112], [-1.979, 0.686, 7.112], [-0.66, 4.8, 7.112], [-5.938, 2.057, 7.112], [-4.618, 6.171, 7.112], [-3.299, 3.428, 7.112], [-8.577, 0.686, 7.112], [-7.257, 4.8, 7.112], [-12.536, 2.057, 7.112], [-11.216, 6.171, 7.112], [-9.896, 3.428, 7.112], [-15.175, 0.686, 7.112], [-13.855, 4.8, 7.112], [-15.834, 5.485, 6.997], [-14.515, 2.743, 6.997], [-13.195, 0.0, 6.997], [-18.473, 4.114, 6.997], [-17.154, 1.371, 6.997], [-2.639, 5.485, 6.997], [-1.32, 2.743, 6.997], [0.0, 0.0, 6.997], [-5.278, 4.114, 6.997], [-3.959, 1.371, 6.997], [-9.237, 5.485, 6.997], [-7.917, 2.743, 6.997], [-6.598, 0.0, 6.997], [-11.876, 4.114, 6.997], [-10.556, 1.371, 6.997]]}}], "notes_on_the_results": {"known_limit": "For monolayer PtTe₂ on TiC(100), the barriers depend on where in the sheet its HSE06 edges are lined up. If r²SCAN+rVV10's potential is read at the face that is away from the contact, in place of the innermost atoms, the electron barrier is about 0.11 eV lower, and the hole barrier as much higher, which is 17% of the sheet's gap. Which reading is the better is untested here, so that is an uncertainty, and not a correction. Both come from the same runs of our DFT code, and differ because the contact doesn't shift the potential evenly through the sheet."}, "run_times": ["starting structure from the learned potential PET-MAD, 2 runs (180 to 210 atoms): 112 to 150 s each on 16 vCPUs (AMD EPYC).", "r²SCAN+rVV10 relaxation in our DFT code, 2 runs (180 to 210 atoms): 1,602 to 1,849 s each on 60 vCPUs (AMD EPYC, Intel Xeon).", "r²SCAN+rVV10 single point in our DFT code, 2 runs (180 to 210 atoms): 348 to 551 s each on 60 vCPUs (AMD EPYC).", "r²SCAN+rVV10 single points on the whole and its two parts in our DFT code, 2 runs (180 to 210 atoms): 355 to 504 s each on 60 vCPUs (AMD EPYC, Intel Xeon)."]}